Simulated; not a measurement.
{"formula": "(C4H4N2)(C6H2O2F4)", "space_group": "P-1", "property": "relaxed structure and formation energy", "method": {"name": "r²SCAN+rVV10", "program": "dft", "known_error": "On molecular and organic crystals with hydrogen in our tests, none with a Hubbard U, it put 14 formation energies 0.1 eV per atom below their measured enthalpies, and made volumes 5% too small, on average. Its competing phases and elements may have used any of our builds. Put on one zero, their energies agreed within 0.13 meV per atom in nine of ten, but about one magnetic run in fifty ended in another state."}, "notes": ["The hull is built from a list of measured and predicted phases of these elements, in the same method. Most of those were relaxed by a learned potential and then loosely by DFT, which in a few left the potential's cell as it was.", "The formation energy leaves out zero-point energy, which matters with so much hydrogen.", "The cohesive energy is relative to free atoms, and not to free molecules.", "An organic compound can lie far above the hull and still keep, since its bonds change only over high barriers.", "A label such as C1 counts that element's sites, in the structure's order.", "The formation energy is relative to graphite, H₂ molecules, O₂ molecules, N₂ molecules and F₂ molecules.", "Our list of phases has no other structure of this formula, so none was compared."], "caution": "Some of these results are doubtful; see the notes after them.", "values": {"formation_energy_eV_per_atom": -0.469, "energy_above_hull_meV_per_atom": 352, "cohesive_energy_eV_per_atom": 5.05, "band_gap_eV": 1.8, "gap_is_direct": false, "least_direct_gap_eV": 2.12, "density_g_per_cm3": 1.82, "volume_Å3_per_atom": 9.97, "magnetic_order": "none", "dimensions_of_bonding": 0, "is_polar": false, "nearest_neighbours_Å": {"H–O": 1.01, "C–H": 1.08, "C–N": 1.33, "C–F": 1.34, "C–O": 1.34}, "neighbours": {"C1 and C2": "1 F at 1.34 to 1.35 Å and 2 C at 1.38 to 1.39 Å", "C3": "1 O at 1.34 Å and 2 C at 1.39 Å", "C4 and C5": "1 H at 1.08 to 1.09 Å, 1 N at 1.33 Å and 1 C at 1.39 Å (N–C–C 121°)", "H1 and H3": "1 C at 1.08 to 1.09 Å", "H2": "1 O at 1.01 Å, facing 1 N at 1.67 Å (O–H···N 169°)", "O": "1 H at 1.01 Å and 1 C at 1.34 Å", "N": "2 C at 1.33 Å (118° apart)", "F1 and F2": "1 C at 1.34 to 1.35 Å"}, "lowest_mixture_of_other_formulas": [{"formula": "NH4(HF)3F", "space_group": "R3c", "share_of_atoms": 0.429, "formation_energy_eV_per_atom": -1.365, "structure_is_from": "the Materials Project"}, {"formula": "C", "share_of_atoms": 0.369}, {"formula": "CO2", "space_group": "Pa-3", "share_of_atoms": 0.125, "formation_energy_eV_per_atom": -1.384, "structure_is_from": "the Materials Project"}, {"formula": "N2", "space_group": "P4_2/mnm", "share_of_atoms": 0.048, "formation_energy_eV_per_atom": -0.047, "structure_is_from": "the Materials Project"}, {"formula": "CF4", "space_group": "C2/c", "share_of_atoms": 0.03, "formation_energy_eV_per_atom": -2.036, "structure_is_from": "the Materials Project"}], "energy_above_that_mixture_meV_per_atom": 352}, "measured": ["Measured at 294 K: a = 3.667 Å, b = 7.585 Å, c = 9.582 Å, α = 88.14°, β = 85.67° and γ = 77.41° (Czapik and Gdaniec, Acta Crystallographica C, 2010; COD 2017731). The relaxed volume is 7.7% smaller. In the measured cell, the relaxed fractional coordinates put every atom but H within 0.11 Å of its measured place, and every H within 0.24 Å. A measured place of H is often rough, above all where it was found with X-rays, which hardly see H and put it too near the atom that it is bonded to.", "Measured: volume 10.81 Å³/atom (294 K, diffraction)."], "structure": {"cell": {"a": 3.506, "b": 7.533, "c": 9.324, "alpha": 87.4, "beta": 85.11, "gamma": 77.41}, "sites": [["C", "2i", 0.025, 0.3402, 0.4325], ["C", "2i", 0.1061, 0.6428, 0.4236], ["C", "2i", 0.1381, 0.4822, 0.3505], ["C", "2i", 0.3252, 0.1606, 0.943], ["C", "2i", 0.4003, 0.0024, 0.8649], ["H", "2i", 0.1835, 0.2908, 0.8971], ["H", "2i", 0.3174, 0.3475, 0.1716], ["H", "2i", 0.3209, 0.0041, 0.7552], ["O", "2i", 0.2736, 0.4738, 0.2116], ["N", "2i", 0.4253, 0.1572, 0.0782], ["F", "2i", 0.0368, 0.1816, 0.3696], ["F", "2i", 0.213, 0.7857, 0.3526]], "relaxed_in": "r²SCAN+rVV10", "before_relaxation": {"source": "a measured one from the Crystallography Open Database", "space_group": "P-1", "cell": {"a": 3.667, "b": 7.585, "c": 9.582, "alpha": 88.14, "beta": 85.67, "gamma": 77.41}, "sites": [["C", "2i", 0.0227, 0.3426, 0.4338], ["C", "2i", 0.0985, 0.6411, 0.4269], ["C", "2i", 0.1268, 0.4821, 0.356], ["C", "2i", 0.3336, 0.1583, 0.9474], ["C", "2i", 0.412, 0.005, 0.8684], ["H", "2i", 0.2227, 0.2747, 0.9094], ["H", "2i", 0.2952, 0.3679, 0.1883], ["H", "2i", 0.3569, 0.0128, 0.7718], ["O", "2i", 0.2507, 0.4747, 0.2193], ["N", "2i", 0.421, 0.1548, 0.0803], ["F", "2i", 0.0369, 0.1846, 0.371], ["F", "2i", 0.1964, 0.7829, 0.3583]]}}, "notes_on_the_results": {"notes": ["DFT reaches this structure both by itself and after a learned potential has taken the relaxation's first steps. No distortion of lower symmetry was looked for, except any that an order of spins or orbitals brings, so the crystal may be unstable against one.", "Its volume ends 8% smaller than in the measured structure from which it began. The calculation leaves out thermal and zero-point expansion.", "The strongest bonds, judged by their lengths, form separate C₆H₂O₂F₄ and C₄H₄N₂ groups, and the shortest contact between those is H–N at 1.67 Å. Between atoms other than H it is O–N at 2.67 Å.", "No moments survive from a start with parallel spins.", "The band gap is indirect, from Γ to the zone-boundary point k = (0.5, 0.5, 0). The least direct gap lies at the zone-boundary point k = (0.5, 0, 0.5). Here k is in the reciprocal axes of the conventional cell.", "In our tests on crystals of molecules, so narrow a gap in r²SCAN+rVV10 was typically 25 to 40% narrower than HSE06's, which may itself be too narrow."]}, "run_times": {"relaxation_and_ground_state": ["The learned potential PET-MAD, first guess at the structure, which DFT may not use (24 atoms): 14 s on 4 vCPUs (Intel Xeon).", "r²SCAN+rVV10 single point, 2 runs (24 atoms, 48 k-points, spin-polarised): 7 to 8 s each on 16 vCPUs (AMD EPYC).", "r²SCAN+rVV10 relaxation, 4 runs (24 atoms): from 8 s (28 k-points, 6 steps) to 15 s (48 k-points, 13 steps) on 16 vCPUs (AMD EPYC), summing to 45 s.", "r²SCAN+rVV10 single point with band energies, 2 runs (24 atoms, 48 k-points): 6 s (bands at 62 k-points) and 8 s (bands at 153 k-points) on 16 vCPUs (AMD EPYC).", "Together these used 21 vCPU-minutes."]}}